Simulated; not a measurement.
{"formula": "Sr2IrSn8", "space_group": "P4/mmm", "property": "electric field gradients and quadrupole couplings", "method": {"name": "r²SCAN", "program": "dft", "known_error": "These runs use's own PAW data, which differ from the ground state's."}, "notes": ["The gradients are for atoms at rest. Vzz is the tensor's principal value of largest size. A coupling is the size of eQVzz/h, for the isotope's tabulated quadrupole moment Q (Stone, IAEA, INDC(NDS)-0833, 2021). A site's number counts its element's sites in the structure's order.", "Spin–orbit coupling is left out, which can move the gradients at and beside Ir and Sn. In our tests it moved some heavy elements' by next to nothing, and Bi's in Bi₂Se₃ by over half.", "The remaining notes are on the crystal's structure and ground state.", "r²SCAN puts grey tin, the reference for Sn, about 0.1 eV per atom too far below white tin, the metal (against the real difference in Mehl et al., arXiv:2010.07168). So a metal's formation energy can be about 0.1 eV too high for each Sn atom, as our fit to measured intermetallics also finds, with a wide scatter. That changes its energy above the hull only where elemental Sn is a competing phase."], "caution": "Some of these results are doubtful; see the notes after them.", "structure": {"cell": {"a": 4.769, "c": 12.734}, "sites": [["Sr", "2g", 0, 0, 0.3046], ["Ir", "1a", 0, 0, 0], ["Sn", "2e", 0, 0.5, 0.5], ["Sn", "2h", 0.5, 0.5, 0.302], ["Sn", "4i", 0, 0.5, 0.1176]], "relaxed_in": "r²SCAN", "starting_structure": "a calculated one from the Alexandria database"}, "values": {"sites": {"Sr": {"Vzz_1e21_V_per_m2": 1.46, "asymmetry": 0.0, "isotope": "87Sr", "quadrupole_coupling_size_MHz": 10.8, "highest_NQR_line_MHz": 1.8}, "Ir": {"Vzz_1e21_V_per_m2": 2.8, "asymmetry": 0.0, "Vzz_axis": "along c", "isotope": "191Ir", "quadrupole_coupling_size_MHz": 55.3, "highest_NQR_line_MHz": 27.6}, "Sn1": {"Vzz_1e21_V_per_m2": 13.2, "asymmetry": 0.06}, "Sn2": {"Vzz_1e21_V_per_m2": 15.2, "asymmetry": 0.0}, "Sn3": {"Vzz_1e21_V_per_m2": 19.0, "asymmetry": 0.06}}}, "ground_state": {"method": "r²SCAN", "program": "dft", "energy_above_hull_meV_per_atom": 93, "magnetic_order": "none"}, "notes_on_the_results": {"notes": ["At Ir, a coarser mesh of k-points changes the gradient by 22%.", "By Löwdin's projections in the DFT code, Ir's d orbitals hold 8.20 electrons, and dxy + dx²−y² − (dxz + dyz)/2 − dz² is −0.07, with z along the axis of Vzz. These counts move charge from anions to cations, so they compare only between sites with like neighbours, and to about 0.03 electron. A positive imbalance makes Vzz more positive, but uneven p orbitals, which aren't counted, often outweigh it.", "The gradient at Ir is less sure than the known error says.", "At Sr, Sn1, Sn2 and Sn3, a coarser mesh of k-points may change the gradient by up to a quarter, or by 0.04 × 10²¹ V/m² where it is small."]}, "run_times": {"this_property": ["r²SCAN single point with electric field gradients (11 atoms, 845 k-points): 1.9 min on 4 vCPUs (Intel Xeon).", "r²SCAN single point with electric field gradients on a coarser k-mesh as a check (11 atoms, 324 k-points): 19 s on 4 vCPUs (Intel Xeon).", "r²SCAN single point (11 atoms, 324 k-points): 24 s on 4 vCPUs (AMD EPYC).", "Together these used 10 vCPU-minutes."]}}